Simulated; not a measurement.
{"formula": "KTlCdGeTe4", "space_group": "I222", "property": "refractive index and optical absorption", "method": {"name": "r²SCAN+rVV10 by independent particles, moved to HSE06's gap, without excitons, local fields, phonons or spin–orbit coupling", "program": "dft", "known_error": "In our tests on 54 crystals with direct gaps over 1.2 eV, it missed the refractive index measured below the gap by 3% on average, while Abbe numbers were about a quarter too high, and absorption near the edge was often only half the measured."}, "notes": ["If p, d or f levels of Tl and Te form a band edge, spin–orbit coupling mixes them, which can brighten a weak or forbidden transition, though not one that parity forbids, and can shrink the spread between polarisations.", "The onsets share the error of HSE06's gap. In our tests on 56 compounds of Tl, Pb or Bi, HSE06 without spin–orbit coupling missed the measured gap by 0.5 eV on average, and was usually too wide.", "Coordinates of k are in the reciprocal axes of the conventional cell.", "The remaining notes are on the crystal's structure and ground state.", "Without spin–orbit coupling, a narrow gap in r²SCAN+rVV10 of a compound of Sb, Te, Hg or Tl can be too wide as well as too narrow.", "With spin–orbit coupling a gap in r²SCAN+rVV10 is usually too narrow, so it needn't be nearer the real one than the gap without."], "caution": "Some of these results are doubtful; see the notes after them.", "values": {"refractive_index_at_long_wavelengths": 3.07, "electronic_permittivity": 9.42, "refractive_index_at_589_nm": 3.75, "refractive_index_at_589_nm_by_polarisation": {"along a": 4.15, "along b": 3.54, "along c": 3.55}, "birefringence_at_long_wavelengths": 0.258, "birefringence_at_589_nm": 0.611, "abbe_number": null, "onset_of_direct_absorption_at_1_per_μm_eV": 1.68, "onset_above_band_gap_eV": 0.22, "onset_of_direct_absorption_at_10_per_μm_eV": 1.98, "direct_absorption_at_589_nm_per_μm": 13, "efficiency_of_an_ideal_solar_cell_0.5_μm_thick_by_direct_absorption_percent": 24.5}, "structure": {"cell": {"a": 7.155, "b": 8.375, "c": 8.515}, "sites": [["K", "2a", 0, 0, 0], ["Tl", "2b", 0.5, 0, 0], ["Cd", "2d", 0, 0.5, 0], ["Ge", "2c", 0, 0, 0.5], ["Te", "8k", 0.2248, 0.1738, 0.3271]], "relaxed_in": "r²SCAN+rVV10", "starting_structure": "a calculated one from the Open Quantum Materials Database"}, "ground_state": {"method": "r²SCAN+rVV10", "program": "dft", "energy_above_hull_meV_per_atom": 0, "magnetic_order": "none"}, "notes_on_the_results": {"notes": ["Every transition is moved up by 0.38 eV, which makes the least direct gap 1.65 eV, as in HSE06. The band gap in HSE06 is 1.46 eV, and without phonons nothing is absorbed between the two.", "The transition across r²SCAN+rVV10's least direct gap, at a point near k = (0.26, 0.5, 0.5), is weak: its Kane energy 2|p|²/m is 0.87 eV, as a mean over polarisations (0.00 along a, 1.9 along b and 0.74 along c). The first transition at that point whose mean Kane energy is 1 eV or more lies 1.00 eV higher.", "Some polarisation reaches 1 per μm at 1.66 eV, and at 1.83 eV all of them do, a spread of 0.17 eV. By axis, it is first reached at 1.83 eV along a, 1.66 eV along b and 1.69 eV along c.", "Up to 9 eV, the mean ε₂, smoothed by 0.1 eV, has a peak of 15 at 4.3 eV.", "Light of 589 nm lies above the direct gap, so the index there is the real part of a complex one, which we haven't tested and which can change fast with the wavelength. The mean index doesn't rise from 656 nm to 486, where it is 3.78 and 3.67, so it has no Abbe number.", "Sunlight (AM1.5G) offers 30.4 mA/cm² above the band gap of 1.46 eV, of which a film 500 nm thick on a mirror, with no reflection at its front, absorbs 23.0 by direct transitions. With only the radiative loss of a perfect absorber with that gap, a film's efficiency would be 24.5%.", "Spin–orbit coupling, which is left out, narrows the least direct gap by 0.24 eV, and may move the onsets by as much."]}, "run_times": {"this_property": ["HSE06 single point with band energies (8 atoms, 4×4×4 k-mesh, bands at 6 k-points): 20 s on 16 vCPUs (AMD EPYC).", "r²SCAN+rVV10 single point with independent-particle optics (8 atoms, 4×4×4 k-mesh, 105 bands, k·p interpolation between the k-points): 75 s on 4 vCPUs (Intel Xeon).", "r²SCAN+rVV10 single point with independent-particle optics (8 atoms, 4×4×4 k-mesh, 1 k-point for the optics, 14 empty bands): 42 s on 4 vCPUs (Intel Xeon).", "Together these used 13 vCPU-minutes."]}}